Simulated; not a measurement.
{"formula": "C15H12CoN6O3", "space_group": "P-1", "property": "refractive index and optical absorption", "method": {"name": "r²SCAN+rVV10 by independent particles, moved to HSE06's gap, without excitons, local fields, phonons or spin–orbit coupling", "program": "dft", "known_error": "We have no test on magnets, and in our tests on 54 other crystals with direct gaps over 1.2 eV, it missed the refractive index measured below the gap by 3% on average."}, "notes": ["The onsets share the error of HSE06's gap. In our tests on 44 magnetic insulators of 3d metals, HSE06 missed the measured gap, mostly an edge of absorption, by 0.7 eV on average, and was usually too wide.", "Coordinates of k are in the reciprocal axes of the conventional cell.", "The remaining notes are on the crystal's structure and ground state.", "Without a U, the gap in r²SCAN+rVV10 of a compound with moments on an open d shell can be several times too narrow.", "r²SCAN+rVV10 can choose the wrong magnetic order, or give one to a crystal that really has none."], "caution": "Some of these results are doubtful; see the notes after them.", "structure": {"cell": {"a": 7.628, "b": 8.645, "c": 12.262, "alpha": 88.54, "beta": 82.25, "gamma": 87.67}, "sites": [["Co", "1a", 0, 0, 0], ["Co", "1g", 0, 0.5, 0.5], ["C", "2i", 0.032, 0.3635, 0.2635], ["C", "2i", 0.0842, 0.1523, 0.5755], ["C", "2i", 0.1271, 0.0175, 0.7423], ["C", "2i", 0.1628, 0.6967, 0.1024], ["C", "2i", 0.1549, 0.023, 0.6271], ["C", "2i", 0.2728, 0.9142, 0.5706], ["C", "2i", 0.3096, 0.2283, 0.9752], ["C", "2i", 0.3517, 0.9517, 0.2892], ["C", "2i", 0.3685, 0.8526, 0.4768], ["C", "2i", 0.3846, 0.4099, 0.3993], ["C", "2i", 0.3914, 0.7914, 0.5793], ["C", "2i", 0.4213, 0.8482, 0.3631], ["C", "2i", 0.4251, 0.6859, 0.7599], ["C", "2i", 0.4461, 0.2602, 0.6777], ["C", "2i", 0.4769, 0.6878, 0.646], ["O", "2i", 0.0668, 0.5445, 0.6529], ["O", "2i", 0.189, 0.8275, 0.0293], ["O", "2i", 0.1668, 0.1614, 0.0465], ["N", "2i", 0.0262, 0.2636, 0.5364], ["N", "2i", 0.1049, 0.0152, 0.8379], ["N", "2i", 0.266, 0.4877, 0.4386], ["N", "2i", 0.2962, 0.0375, 0.2267], ["N", "2i", 0.3334, 0.3492, 0.7088], ["N", "2i", 0.3758, 0.6875, 0.8536], ["H", "2i", 0.0762, 0.2567, 0.3022], ["H", "2i", 0.0678, 0.6193, 0.0754], ["H", "2i", 0.0509, 0.664, 0.7986], ["H", "2i", 0.155, 0.4749, 0.6826], ["H", "2i", 0.1484, 0.4233, 0.2242], ["H", "2i", 0.2129, 0.1195, 0.1133], ["H", "2i", 0.1129, 0.7384, 0.1842], ["H", "2i", 0.2891, 0.6332, 0.1053], ["H", "2i", 0.2598, 0.7884, 0.9615], ["H", "2i", 0.2546, 0.2859, 0.907], ["H", "2i", 0.3734, 0.312, 0.0204], ["H", "2i", 0.4075, 0.139, 0.9429]], "relaxed_in": "r²SCAN+rVV10", "starting_structure": "a measured one from the Crystallography Open Database"}, "values": {"refractive_index_at_long_wavelengths": 1.72, "electronic_permittivity": 2.97, "refractive_index_at_589_nm": 1.76, "refractive_index_at_589_nm_by_polarisation": {"at 40° from a": 1.48, "at 15° from c": 1.87, "at 44° from b": 1.91}, "birefringence_at_long_wavelengths": 0.383, "birefringence_at_589_nm": 0.427, "abbe_number": 22, "onset_of_direct_absorption_at_1_per_μm_eV": 3.14, "onset_above_band_gap_eV": 0.06, "onset_of_direct_absorption_at_10_per_μm_eV": 4.83, "direct_absorption_at_589_nm_per_μm": 0, "efficiency_of_an_ideal_solar_cell_0.5_μm_thick_by_direct_absorption_percent": 2.7}, "ground_state": {"method": "r²SCAN+rVV10", "program": "dft", "energy_above_hull_meV_per_atom": 384, "magnetic_order": "ferromagnetic", "kind_of_order_is_decided_in_this_method": false}, "notes_on_the_results": {"notes": ["Every transition is moved up by 1.85 eV, which makes the least direct gap 3.13 eV, as in HSE06. The band gap in HSE06 is 3.08 eV, and without a phonon or the flip of a spin nothing is absorbed between the two.", "The transition across r²SCAN+rVV10's least direct gap, at the zone-boundary point k = (0, 0.5, 0.5), is forbidden or nearly so: its Kane energy 2|p|²/m is under 0.01 eV. The first transition at that point whose mean Kane energy is 1 eV or more lies 2.47 eV higher.", "Some polarisation reaches 1 per μm at 3.13 eV, but from 3.93 to 4.53 eV none does, and only at 4.84 eV do they all. The first polarisation lies at 41° from a and the last at 48° from b, 82° apart. In between, the strongest absorption falls back to 0.00 per μm, at 4.20 eV.", "Up to 10 eV, the mean ε₂, smoothed by 0.1 eV, has 5 peaks, of which the lowest in energy and the most prominent are 0.32 at 3.3 eV, 2.9 at 5.6 eV, 2.0 at 8.2 eV and 3.0 at 9.4 eV.", "Sunlight (AM1.5G) offers 1.4 mA/cm² above the band gap of 3.08 eV, of which a film 500 nm thick on a mirror, with no reflection at its front, absorbs 1.0. With only the radiative loss of a perfect absorber with that gap, a film's efficiency would be 2.7%. That is as uncertain as the absorption near the edge.", "The shift exceeds the gap that it corrects, so the strength of the absorption near the edge is uncertain. Where that absorption is strong, the index is uncertain too, even at long wavelengths. In a magnet one shift for all transitions is crude, and those within an ion's own shell, which colour many such crystals, are missing. Local fields would lower the index and the absorption most for light polarised perpendicular to its layers. In our tests on four layered semiconductors, that index less the one within the layers was 0.2 to 0.6 too high, so a large birefringence may be half the real one, and a small one many times too small or of the wrong sign.", "A weaker band lies below the main absorption, and the onset at 1 per μm may be either's.", "The remaining notes are on the crystal's structure and ground state.", "Its volume ends 6% smaller than in the measured structure from which it began. The calculation leaves out thermal and zero-point expansion.", "The magnetic order is undecided, since the lowest states are too close to rank with confidence. The spins lie 7.4 Å or more apart and hardly couple, so they would be paramagnetic at all but the lowest temperatures."]}, "run_times": {"this_property": ["HSE06 single point with band energies (74 atoms, 12 k-points, bands at 6 k-points, spin-polarised): 2.3 min on 32 vCPUs (AMD EPYC).", "r²SCAN+rVV10 single point with independent-particle optics (74 atoms, 64 k-points, 337 bands, k·p interpolation between the k-points, spin-polarised): 5.2 min on 16 vCPUs (AMD EPYC).", "r²SCAN+rVV10 single point with independent-particle optics (74 atoms, 64 k-points, 1 k-point for the optics, 100 empty bands, spin-polarised): 7.3 min on 16 vCPUs (AMD EPYC).", "Together these used 4.6 vCPU-hours."]}}